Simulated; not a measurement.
{"title": "Pt dissolved in RuAl", "series": ["Guests in RuAl, on the Al site", "Guests in RuAl, on the Ru site", "Pt in intermetallic compounds, on a host atom's site"], "method": "Plane-wave PAW DFT in our DFT code, in a neutral periodic cell of the ideal crystal, of fixed size, at 0 K, with no zero-point energy or spin–orbit coupling. The learned potential PET-MAD-S 1.6 proposed starting structures, and gives none of the values. r²SCAN relaxed them with quicker settings: a 2×2×2 k-mesh, a smearing of 0.2 eV, coarser grids, larger cores for a host's late metals, and plane waves that fade out around 390 eV. r²SCAN's energies are single points at those structures, on a 5×5×5 mesh (interpolated from a coarser one) with that cutoff at 570 eV and a search for lower electronic and magnetic states, and are extrapolated from a smearing of 0.1 eV to none. PBEsol, RPBE and optB86b-vdW gave single points on the coarse mesh, with spin only where r²SCAN has moments and with those structures stretched to each one's own lattice, and take r²SCAN's correction for the mesh.", "definitions": "A solution energy is that of putting one guest atom in the crystal, and is positive where that costs energy. The guest comes from face-centred cubic Pt. A removed host atom goes to a reservoir at either of two limits. Each is where the host meets that pure element (hexagonal close-packed Ru; face-centred cubic Al) or, if that comes first, where the other element's vacancies cost nothing. Each method has its own limits, which are named as in r²SCAN. These are outer bounds, which ignore antisites, the host's other compounds and any that the guest would form. A relaxation volume is by how much the defect would swell a free crystal, from the cell's pressure. The strain energy is roughly what that swelling would take off the solution energy, and hasn't been taken off. A route's highest saddle includes the making of any vacancy, and so is its activation energy in equilibrium, along its easiest direction. Routes and sites that aren't listed aren't compared, and may be lower.", "known_errors": "These solution energies haven't been checked against measurements. In compounds, activation energies were on average 51% off the measured ones, and 9 of 10 were too high. That misses our mark for the values. In tests, a final mesh 1.6 times as dense moved 9 solution energies by 0.03 eV on average (0.9% of their size, and 0.06 eV at most). Cells of twice the size moved 15 solution energies by 0.05 eV on average (1.4% of their size, and 0.19 eV at most). VASP in our DFT code's place moved 9 solution energies by 0.01 eV on average (0.3% of their size, and 0.03 eV at most).", "doubts": ["Some of these results are doubtful; see the notes after them."], "host": {"name": "RuAl", "structure": "CsCl type", "space_group": "Pm-3m (221)", "r²SCAN lattice constants, Å": [2.983, 2.983, 2.983], "r²SCAN bulk modulus, GPa": 220, "supercell": "108 sites, at least 12.66 Å from their images", "formation energy, eV per atom": {"r²SCAN": -0.71, "PBEsol": -0.63, "RPBE": -0.63, "optB86b-vdW": -0.63}, "r²SCAN mean Bader charges, e": {"Ru": -2.12, "Al": 2.12}, "r²SCAN chemical potentials, in eV from the pure elements'": {"Ru-rich": {"Ru": 0.0, "Al": -1.42}, "Al-rich": {"Ru": -1.42, "Al": 0.0}}}, "sites": {"on the Ru site": {"solution energy, eV": {"against pure Ru": {"r²SCAN": -1.49, "PBEsol": -1.42, "RPBE": -1.33, "optB86b-vdW": -1.38}, "Ru-rich": {"r²SCAN": -1.49, "PBEsol": -1.42, "RPBE": -1.33, "optB86b-vdW": -1.38}, "Al-rich": {"r²SCAN": -2.91, "PBEsol": -2.67, "RPBE": -2.59, "optB86b-vdW": -2.64}}, "agreement": "r²SCAN, PBEsol, RPBE and optB86b-vdW put its value against pure Ru from -1.49 to -1.33 eV, a spread of 11% of r²SCAN's value.", "in r²SCAN": {"guest's nearest atoms' distances, Å": {"Al": [2.63, 2.63, 2.63, 2.63, 2.63, 2.63, 2.63, 2.63], "Ru": [2.97, 2.97, 2.97, 2.97, 2.97, 2.97]}, "guest's Bader charge, e": -2.3, "guest's Bader volume, Å³": 23.4, "guest's moment, μB": 0.0, "relaxation volume, Å³": 1.0, "those distances in the perfect crystal, Å": {"Al": [2.58, 2.58, 2.58, 2.58, 2.58, 2.58, 2.58, 2.58], "Ru": [2.98, 2.98, 2.98, 2.98, 2.98, 2.98]}, "guest's distance from the site, Å": 0.0, "largest move of a host atom, Å": 0.05, "strain energy of the fixed cell, eV": 0.0, "atoms around the guest (x y z from it, Å)": "Al -1.52 -1.52 -1.52; Al 1.52 1.52 1.52; Al -1.52 -1.52 1.52; Al -1.52 1.52 -1.52; Al 1.52 -1.52 -1.52; Al -1.52 1.52 1.52; Al 1.52 -1.52 1.52; Al 1.52 1.52 -1.52; Ru -2.97 0.00 0.00; Ru 0.00 0.00 2.97; Ru 2.97 0.00 0.00; Ru 0.00 0.00 -2.97; Ru 0.00 -2.97 0.00; Ru 0.00 2.97 0.00"}}, "on the Al site": {"solution energy, eV": {"against pure Al": {"r²SCAN": 1.91, "PBEsol": 1.76, "RPBE": 1.73, "optB86b-vdW": 1.78}, "Ru-rich": {"r²SCAN": 0.49, "PBEsol": 0.51, "RPBE": 0.46, "optB86b-vdW": 0.52}, "Al-rich": {"r²SCAN": 1.91, "PBEsol": 1.76, "RPBE": 1.73, "optB86b-vdW": 1.78}}, "agreement": "r²SCAN, PBEsol, RPBE and optB86b-vdW put its value against pure Al from 1.73 to 1.91 eV, a spread of 9% of r²SCAN's value.", "in r²SCAN": {"guest's nearest atoms' distances, Å": {"Ru": [2.61, 2.61, 2.61, 2.61, 2.61, 2.61, 2.61, 2.61], "Al": [2.98, 2.98, 2.98, 2.98, 2.98, 2.98]}, "guest's Bader charge, e": -0.65, "guest's Bader volume, Å³": 16.3, "guest's moment, μB": 0.0, "relaxation volume, Å³": 3.4, "those distances in the perfect crystal, Å": {"Ru": [2.58, 2.58, 2.58, 2.58, 2.58, 2.58, 2.58, 2.58], "Al": [2.98, 2.98, 2.98, 2.98, 2.98, 2.98]}, "guest's distance from the site, Å": 0.0, "largest move of a host atom, Å": 0.03, "strain energy of the fixed cell, eV": 0.01, "atoms around the guest (x y z from it, Å)": "Ru 1.51 1.51 -1.51; Ru -1.51 1.51 1.51; Ru 1.51 -1.51 1.51; Ru -1.51 -1.51 1.51; Ru 1.51 -1.51 -1.51; Ru -1.51 1.51 -1.51; Ru -1.51 -1.51 -1.51; Ru 1.51 1.51 1.51; Al 2.98 0.00 0.00; Al -2.98 0.00 0.00; Al 0.00 0.00 2.98; Al 0.00 0.00 -2.98; Al 0.00 -2.98 0.00; Al 0.00 2.98 0.00"}}}, "compared": {"Ru-rich": {"lowest of these sites": {"r²SCAN": "Ru site", "PBEsol": "Ru site", "RPBE": "Ru site", "optB86b-vdW": "Ru site"}, "each route's highest saddle over the guest on its lowest site, eV": {"by Ru vacancies": {"r²SCAN": 3.97, "PBEsol": 4.18, "RPBE": 3.71, "optB86b-vdW": 3.88}, "by Al vacancies": {"r²SCAN": 7.24, "PBEsol": 7.55, "RPBE": 6.71, "optB86b-vdW": 7.18}}, "lowest of these routes": {"r²SCAN": "by Ru vacancies", "PBEsol": "by Ru vacancies", "RPBE": "by Ru vacancies", "optB86b-vdW": "by Ru vacancies"}}, "Al-rich": {"lowest of these sites": {"r²SCAN": "Ru site", "PBEsol": "Ru site", "RPBE": "Ru site", "optB86b-vdW": "Ru site"}, "each route's highest saddle over the guest on its lowest site, eV": {"by Ru vacancies": {"r²SCAN": 2.54, "PBEsol": 2.92, "RPBE": 2.44, "optB86b-vdW": 2.62}, "by Al vacancies": {"r²SCAN": 11.5, "PBEsol": 11.3, "RPBE": 10.51, "optB86b-vdW": 10.95}}, "lowest of these routes": {"r²SCAN": "by Ru vacancies", "PBEsol": "by Ru vacancies", "RPBE": "by Ru vacancies", "optB86b-vdW": "by Ru vacancies"}}}, "notes_on_the_results": {"doubts": ["The route by Al vacancies has doubts, which its own record lists."]}, "run_times": ["r²SCAN relaxation of the perfect supercell, in our DFT code (108 atoms): 33 s on 16 vCPUs (AMD EPYC).", "r²SCAN single points at the full cutoff, on the fine mesh with a search for lower electronic states, and on the coarse mesh, in our DFT code (108 atoms): 1,801 s on 16 vCPUs (AMD EPYC).", "single points in PBEsol, RPBE, optB86b-vdW, in our DFT code, 3 runs (108 atoms): 176 to 215 s each on 8 vCPUs (AMD EPYC, Intel Xeon).", "relaxations of a reference crystal or molecule in each functional, in our DFT code, 8 runs (1 to 4 atoms): 8 to 22 s each on 8 vCPUs (AMD EPYC, Intel Xeon).", "a search for single sites' forms with the learned potential PET-MAD-S 1.6, which only proposes structures, 2 runs (108 atoms): 74 to 89 s each on 4 vCPUs (AMD EPYC).", "r²SCAN relaxations of one site, in our DFT code, 2 runs (108 atoms): 47 to 57 s each on 8 vCPUs (AMD EPYC, Intel Xeon).", "r²SCAN single points at the full cutoff, on the fine mesh with a search for lower electronic states, and on the coarse mesh, in our DFT code, 2 runs (108 atoms): 510 to 564 s each on 32 vCPUs (AMD EPYC)."]}